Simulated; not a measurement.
{"formula": "CeSn3", "space_group": "Pm-3m", "property": "the elastic constants, and the bulk, shear and Young's moduli, in a hybrid", "method": {"name": "small strains in a hybrid, starting from the crystal as relaxed in PBE0", "program": "dft", "run_in": "PBE0", "in_general": "The crystal is strained slightly along each independent direction, in the hybrid that relaxed it and its own magnetic order. Each cell's atoms are relaxed on a coarse k-mesh, and r²SCAN's change of stress on a fine one corrects for that, except in a magnetic or correlated insulator, or where a strain nearly closes r²SCAN's gap. The moduli are Hill's means at 0 K. The DFT code relaxes the crystal and each strained cell's atoms, and gives the stresses. Our own scripts combine them and fit the constants."}, "caution": "Some of these results are doubtful; see the notes after them.", "values": {"bulk_modulus_in_GPa": null, "shear_modulus_in_GPa": null, "Young's_modulus_in_GPa": null}, "structure": {"cell": {"a": 4.743}, "sites": [["Ce", "1a", 0, 0, 0], ["Sn", "3c", 0, 0.5, 0.5]], "relaxed_in": "PBE0", "starting_structure": "a measured one from the Crystallography Open Database"}, "notes_on_the_results": {"notes": ["There are no reliable elastic constants in PBE0. A strained cell lies 29.3 meV per atom higher than it would if its stress were linear in the strain, so the stresses give no reliable elastic constants. That can happen where a strain lets an open shell's orbitals or spins settle into another state, or where the crystal is near an instability.", "A linear fit to the stresses all the same gives, in GPa, C₁₁ = 72.9, C₁₂ = 53.2, C₄₄ = 32.4 (atoms relaxed under strains of about 2%, averaged over magnetic domains). Hill's mean of those gives a bulk modulus of 59.8 GPa and a shear modulus of 20.1 GPa. These numbers may be far off, and don't count as results."]}, "run_times": {"this_calculation": ["r²SCAN relaxation in a fixed cell for the elastic constants, 5 runs (8 atoms, 1,500 k-points, spin-polarised, 1 step): 1.8 to 4.7 min each on 16 vCPUs (AMD EPYC), summing to 15 min.", "PBE0 relaxation in a fixed cell for the elastic constants, 5 runs (8 atoms, 54 k-points, spin-polarised, 1 step): 2.0 to 5.0 min each on 16 vCPUs, summing to 19 min.", "r²SCAN single point for the elastic constants, 9 runs (8 atoms, spin-polarised): from 88 s (54 k-points) to 5.5 min (108 k-points) on 4 vCPUs (Intel Xeon), summing to 26 min.", "r²SCAN single point for the elastic constants, 5 runs (8 atoms, 1,500 k-points, spin-polarised): 84 s to 5.0 min each on 16 vCPUs, summing to 17 min.", "PBE0 single point for the elastic constants, 4 runs (8 atoms, 108 k-points, spin-polarised): 5.6 to 16 min each on 16 vCPUs (AMD EPYC), summing to 44 min.", "Together these used 27 vCPU-hours."]}}